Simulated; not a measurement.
{"formula": "YVO4", "space_group": "I4_1/a", "property": "Seebeck coefficient against doping and temperature", "of": {"carriers": "electrons"}, "method": {"name": "Boltzmann equation at a constant relaxation time, on r²SCAN's bands with spin–orbit coupling", "program": "The DFT code and BoltzTraP2 26.3.1", "known_error": "In our only tests with gaps over 1 eV in r²SCAN, on three oxides and TiCoSb, whose gaps reach 2.2 eV, it fell short of all 14 measured coefficients, typically by a third."}, "notes": ["BoltzTraP2 interpolated the bands from 135 k-points that symmetry leaves distinct, and misses further points near the edges by about 1 meV.", "Each mass is that of one parabolic band with as many electrons and the same conductivity or Seebeck coefficient.", "The values without an axis are for grains of all orientations side by side.", "While one sign of carrier conducts, the coefficient depends on how the relaxation time changes with energy, and not on its length. The second set of values has scattering in proportion to the density of states, which in doped crystals missed measurements by more, nearly always falling short, and sometimes had the wrong sign.", "Doping only moves the Fermi level in the static crystal's bands, which is crude at 10²¹ per cm³. Phonon drag and polarons are left out, and whether the crystal can be so doped or so heated isn't calculated.", "The remaining notes are on the crystal's structure and ground state.", "A real form can lie above another if it is made at high pressure or temperature. DFT can also misrank two forms, as r²SCAN puts rutile above anatase, and hcp Co above bcc.", "In our tests on thirteen oxides of pentavalent V, the gap in r²SCAN was from 13% narrower than the measured one to 30% wider, and more often wider."], "caution": "Some of these results are doubtful; see the notes after them.", "values": {"net_doping_per_cm3": [1e+18, 1e+19, 1e+20, 1e+21], "seebeck_coefficient_microvolt_per_K": {"300 K": [-716, -518, -324, -160], "600 K": [-820, -622, -425, -233], "900 K": [-856, -658, -460, -262]}, "seebeck_coefficient_with_scattering_by_density_of_states_microvolt_per_K": {"300 K": [-628, -430, -237, -76], "600 K": [-745, -546, -350, -167], "900 K": [-806, -608, -410, -218]}, "seebeck_coefficient_by_axis_microvolt_per_K": {"a": {"300 K": [-716, -518, -324, -159], "600 K": [-819, -621, -424, -232], "900 K": [-855, -656, -458, -261]}, "c": {"300 K": [-712, -514, -323, -174], "600 K": [-835, -637, -439, -249], "900 K": [-878, -679, -481, -284]}}, "conductivity_over_relaxation_time_1e18_per_ohm_m_s": {"300 K": [0.0074, 0.074, 0.73, 6.6], "600 K": [0.0055, 0.055, 0.55, 5.2], "900 K": [0.0044, 0.044, 0.43, 4.2]}, "conductivity_over_relaxation_time_by_axis_1e18_per_ohm_m_s": {"a": {"300 K": [0.01, 0.1, 1.0, 9.3], "600 K": [0.0078, 0.078, 0.77, 7.3], "900 K": [0.0061, 0.061, 0.61, 5.8]}, "c": {"300 K": [0.0013, 0.013, 0.13, 1.2], "600 K": [0.0011, 0.011, 0.11, 1.0], "900 K": [0.00091, 0.0091, 0.091, 0.89]}}, "fermi_level_above_the_conduction_band_bottom_eV": {"300 K": [-0.15, -0.08, -0.02, 0.05], "600 K": [-0.36, -0.25, -0.12, 0.0], "900 K": [-0.61, -0.43, -0.25, -0.06]}, "conductivity_mass_in_electron_masses": {"300 K": [3.8, 3.8, 3.9, 4.3], "600 K": [5.1, 5.1, 5.1, 5.4], "900 K": [6.5, 6.5, 6.5, 6.8]}, "seebeck_mass_in_electron_masses": {"300 K": [5.6, 5.6, 5.7, 6.7], "600 K": [6.3, 6.3, 6.3, 6.3], "900 K": [5.5, 5.5, 5.5, 5.4]}, "highest_power_factor_over_relaxation_time_1e10_W_per_m_K2_s": {"300 K": 17, "600 K": 28, "900 K": 29}, "doping_at_that_power_factor_per_cm3": {"300 K": 1e+21, "600 K": 1e+21, "900 K": 1e+21}, "seebeck_coefficient_at_that_power_factor_microvolt_per_K": {"300 K": -160, "600 K": -233, "900 K": -262}, "gap_of_these_bands_eV": 3.17}, "structure": {"origin_choice": 2, "cell": {"a": 5.028, "c": 11.203}, "sites": [["Y", "4a", 0, 0.25, 0.125], ["V", "4b", 0, 0.25, 0.625], ["O", "16f", 0.1446, 0.0034, 0.2946]], "relaxed_in": "r²SCAN", "starting_structure": "a calculated one from the Open Quantum Materials Database"}, "ground_state": {"method": "r²SCAN", "program": "dft", "energy_above_hull_meV_per_atom": 24, "magnetic_order": "none"}, "notes_on_the_results": {"notes": ["The bands have a gap of 3.17 eV, against a gap of 3.17 eV without spin–orbit coupling.", "Within 0.3 eV of their bottom, the conduction bands have minima at Γ (one valley), at the zone-boundary point k = (0, 0, 1) (one valley, 0.05 eV higher) and at a point near k = (0.52, 0.38, 0) (4 valleys, 0.10 eV higher). Here k is in the reciprocal axes of the conventional cell. Valleys with a barrier of under 15 meV between them count as one.", "The highest power factor is sought among the dopings of 10¹⁷ to 10²¹ per cm³ that give the coefficient the carriers' own sign, and leave the Fermi level within 0.5 eV of the gap. At 300, 600 and 900 K it is still rising at one of those limits.", "The remaining notes are on the crystal's structure and ground state.", "The crystal's relaxation began in space group C2/c with 12 atoms in the primitive cell, and ended within 0.03 Å of the higher symmetry of space group I4_1/a.", "The crystal lies 24 meV per atom above another structure of this formula, a measured one (COD 9009764) in space group I4_1/amd."]}, "run_times": {"this_property": ["r²SCAN+SOC single point with band energies, 2 runs (12 atoms, 75 k-points): 6 s (bands at 44 k-points) and 12 s (bands at 115 k-points) on 16 vCPUs.", "BoltzTraP2, band interpolation and Boltzmann transport (12 atoms, 10 bands, 135 irreducible k-points): 6 s on 4 vCPUs (AMD EPYC).", "BoltzTraP2, band interpolation and search for valleys (12 atoms, 10 bands, 135 irreducible k-points): 2 s on 4 vCPUs (AMD EPYC).", "Together these used 5.3 vCPU-minutes."]}}